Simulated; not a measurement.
{"formula": "Ca2Au9Bi", "space_group": "R-3m", "property": "plasma frequency and Fermi velocity", "method": {"name": "r²SCAN", "program": "The DFT code and BoltzTraP2 26.3.1", "known_error": "In our tests on 28 metals, its plasma frequencies missed the measured ones by 13% in the median and were mostly too high, most of all in the magnets Fe and FeSn, at 1.7 and 2.6 times the measured."}, "notes": ["BoltzTraP2 interpolated the bands from 264 irreducible k-points. The sums over the Fermi surface are at 300 K, without spin–orbit coupling. The plasma frequency is Drude's, unscreened. All electrons are taken to have one mean free path λ, which isn't calculated. Correlations that make electrons heavier are left out."], "structure": {"cell": {"a": 5.651, "c": 27.186}, "sites": [["Ca", "6c", 0, 0, 0.365], ["Au", "3a", 0, 0, 0], ["Au", "6c", 0, 0, 0.1669], ["Au", "18h", 0.1638, 0.8362, 0.7476], ["Bi", "3b", 0, 0, 0.5]], "relaxed_in": "r²SCAN", "starting_structure": "a calculated one from the Alexandria database"}, "values": {"plasma_frequency_eV": 3.78, "rms_fermi_velocity_1e5_m_per_s": 6.8, "resistivity_times_mean_free_path_1e-16_ohm_m2": 24.4, "lowest_plasma_frequency_eV": 3.35, "highest_plasma_frequency_eV": 4.52, "resistivity_times_mean_free_path_along_best_axis_1e-16_ohm_m2": 18.0, "resistivity_times_mean_free_path_along_worst_axis_1e-16_ohm_m2": 29.8}, "ground_state": {"method": "r²SCAN", "program": "dft", "energy_above_hull_meV_per_atom": 55, "magnetic_order": "none"}, "notes_on_the_results": {"notes": ["The plasma frequency is 3.35 eV in the ab plane and 4.52 along c, with a root mean square of 3.78. On their own k-mesh, these sums have 0.25 states per eV and atom at the Fermi level.", "The resistivity times λ is 29.8 × 10⁻¹⁶ Ω m² in the ab plane and 18.0 along c, with a harmonic mean of 24.4."]}, "run_times": {"this_property": ["r²SCAN single point with band energies (12 atoms, 196 k-points, bands at 40 k-points): 42 s on 4 vCPUs (Intel Xeon).", "r²SCAN single point with band energies, 4 runs (12 atoms, 196 k-points): from 18 s (bands at 264 k-points) to 23 s (bands at 320 k-points) on 16 vCPUs, summing to 79 s.", "BoltzTraP2, band interpolation and Boltzmann transport, 3 runs (12 atoms, 6 bands): from 4 s (40 irreducible k-points) to 5 s (264 irreducible k-points) on 4 vCPUs (AMD EPYC), summing to 14 s.", "Together these used 25 vCPU-minutes."]}}